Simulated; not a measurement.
{"formula": "La5Ga2Te", "space_group": "I4/mcm", "property": "plasma frequency and Fermi velocity", "method": {"name": "r²SCAN", "program": "The DFT code and BoltzTraP2 26.3.1", "known_error": "In our tests on 28 metals, its plasma frequencies missed the measured ones by 13% in the median and were mostly too high, most of all in the magnets Fe and FeSn, at 1.7 and 2.6 times the measured."}, "notes": ["BoltzTraP2 interpolated the bands from 1992 irreducible k-points. The sums over the Fermi surface are at 300 K, without spin–orbit coupling. The plasma frequency is Drude's, unscreened. All electrons are taken to have one mean free path λ, which isn't calculated. Correlations that make electrons heavier are left out.", "These are the figures of the magnetic order that is given, and can change much with that order."], "caution": "The crystal's structure or ground state is in some doubt; see the notes after the results.", "structure": {"cell": {"a": 8.637, "c": 13.355}, "sites": [["La", "4c", 0, 0, 0], ["La", "16l", 0.151, 0.651, 0.1419], ["Ga", "8h", 0.349, 0.849, 0], ["Te", "4a", 0, 0, 0.25]], "relaxed_in": "r²SCAN", "starting_structure": "a calculated one from the Alexandria database"}, "values": {"plasma_frequency_eV": 2.01, "rms_fermi_velocity_1e5_m_per_s": 2.31, "resistivity_times_mean_free_path_1e-16_ohm_m2": 29.9, "lowest_plasma_frequency_eV": 1.82, "highest_plasma_frequency_eV": 2.35, "resistivity_times_mean_free_path_along_best_axis_1e-16_ohm_m2": 22.6, "resistivity_times_mean_free_path_along_worst_axis_1e-16_ohm_m2": 35.7, "spin_polarisation_of_current_percent": -5}, "ground_state": {"method": "r²SCAN", "program": "dft", "energy_above_hull_meV_per_atom": 36, "magnetic_order": "ferromagnetic"}, "notes_on_the_results": {"notes": ["The plasma frequency is 1.82 eV in the ab plane and 2.35 along c, with a root mean square of 2.01.", "The resistivity times λ is 35.7 × 10⁻¹⁶ Ω m² in the ab plane and 22.6 along c, with a harmonic mean of 29.9.", "The mean plasma frequency is 1.39 eV for the majority spin and 1.46 eV for the minority spin, which add in squares. In these sums the two spins have 0.50 and 0.40 states per eV and atom, with root-mean-square velocities of 2.14 and 2.50 × 10⁵ m/s. With one relaxation time, the current's spin polarisation is 5%, in favour of the minority spin.", "The remaining notes are on the crystal's structure and ground state.", "DFT often gives a metal weak moments that the real one lacks, so this one's may not be real."]}, "run_times": {"this_property": ["r²SCAN single point with band energies, 15 runs (16 atoms, 200 k-points, spin-polarised): from 43 s (bands at 22 k-points) to 4.1 min (bands at 320 k-points) on 16 vCPUs, summing to 33 min.", "BoltzTraP2, band interpolation and Boltzmann transport, 6 runs (16 atoms): from 5 s (23 bands, 22 irreducible k-points) to 55 s (23 bands, 1,992 irreducible k-points) on 4 vCPUs (AMD EPYC), summing to 90 s.", "Together these used 8.8 vCPU-hours."]}}